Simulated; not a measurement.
{"formula": "Fe2Pd8Ag", "space_group": "C2/m", "property": "orbital make-up of the electronic states", "method": {"name": "r²SCAN, with Löwdin's projections of the states", "program": "our DFT code", "known_error": "In our tests on 61 crystals, our DFT code and VASP agreed within 0.05 eV on a centre and 1 point on a share nine times in ten, but another choice of orbitals often changes a share by 10 to 60% of itself, and typically moves a centre by 0.1 eV, or by 0.3 for an early metal's d and 0.7 for a metal's p."}, "notes": ["Our DFT code projects the states on free atoms' orbitals, made orthogonal by Löwdin's method, and our own script averages over energy, so counts and shares are approximate.", "A shell's centre is the mean energy of the middle 80% of its filled states, over all its element's atoms, and its marks are the means around their 10% and 90% points. Its count includes its share of the bonds, so a formally empty shell has one too.", "Energies are from the Fermi level, and states are counted down to −12 eV. A shell may have gaps between its marks, so its centre is a mean and needn't be a level. Weight in a distant band can pull a mark far out, and the centre too.", "Densities of states are of both spins, and are converged to about 5%, except beside narrow peaks and in dips. Those at the Fermi level are averaged over about 0.1 eV, so beside a steep edge they take in its tail.", "The rest of the states lies in shells that aren't named, such as most elements' outer s, or in no orbital, as between the atoms. Most metals' empty p shells aren't projected on, so their neighbours' counts and shares take in part of that weight.", "The remaining notes are on the crystal's structure and ground state.", "r²SCAN puts the magnetic metals Cr, Fe and Co too low in energy beside many of their compounds, so one that has been made can seem unstable, most of all where that element is among its competing phases.", "r²SCAN can give a metal moments that are too large, or that the real one lacks, and can choose the wrong order."], "values": {"filled_shells": {"Fe 3d": {"electrons_per_atom": 6.3, "centre_eV": -4.03, "lower_mark_eV": -5.5, "upper_mark_eV": -1.3}, "Pd 4d": {"electrons_per_atom": 9.4, "centre_eV": -2.74, "lower_mark_eV": -4.9, "upper_mark_eV": -0.9}, "Ag 4d": {"electrons_per_atom": 9.8, "centre_eV": -4.4, "lower_mark_eV": -5.4, "upper_mark_eV": -2.2}}, "states_at_the_fermi_level_per_eV_per_atom": 0.59, "mean_states_per_eV_per_atom_in_ranges_from_the_fermi_level": {"−1.5 to 0 eV": 1.28, "−0.3 to 0 eV": 0.62, "0 to 0.3 eV": 0.6, "0 to 1.5 eV": 0.7}, "shares_at_the_fermi_level_percent": {"Pd 4d": 53, "Fe 3d": 25, "Ag 4d": 1, "the rest": 20}, "states_at_the_fermi_level_per_eV_per_atom_of_its_element": {"Fe 3d": 0.82, "Pd 4d": 0.43, "Ag 4d": 0.096}}, "structure": {"cell": {"a": 13.851, "b": 3.942, "c": 6.235, "beta": 107.12}, "sites": [["Fe", "4i", 0.2756, 0, 0.3474], ["Pd", "4i", 0.1015, 0, 0.4666], ["Pd", "4i", 0.1824, 0, 0.9174], ["Pd", "4i", 0.3526, 0, 0.7911], ["Pd", "4i", 0.4533, 0, 0.2754], ["Ag", "2a", 0, 0, 0]], "relaxed_in": "r²SCAN", "starting_structure": "a calculated one from the Alexandria database"}, "ground_state": {"method": "r²SCAN", "program": "our DFT code", "energy_above_hull_meV_per_atom": 20, "magnetic_order": "ferromagnetic"}, "notes_on_the_results": {"notes": ["Within 1.5 eV of the Fermi level the density of states, per eV and atom and averaged over about 0.1 eV, is highest (1.89) at −1.45 eV. Within 1.5 eV of the Fermi level it is lowest (0.43) at the upper end of that range."]}, "run_times": {"this_property": ["Our DFT code, r²SCAN single point with density of states (11 atoms, 486 k-points, 3,179-point k-mesh for the density of states, spin-polarised): 2.9 min on 16 vCPUs (AMD EPYC)."]}}